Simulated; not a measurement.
{"formula": "Cs2Se2S", "space_group": "Cmc2_1", "property": "band gap", "method": {"name": "HSE06, without phonons or spin–orbit coupling, but for the values that name the coupling", "program": "dft", "known_error": "In our tests on 150 semiconductors to which it gave 1 to 4 eV, HSE06 missed the measured gap by 0.3 eV on average, and was up to about 1 eV too narrow in ionic ones."}, "notes": ["HSE06's band edges were sought on its k-mesh, at points where the ground state's bands lie at or near their edges, and where its own levels pointed to a narrower gap. So a place that symmetry doesn't fix is usually taken from those bands, and is only rough.", "Coordinates of k are in the reciprocal axes of the conventional cell."], "values": {"band_gap_eV": 1.93, "gap_type": "indirect", "valence_top_at": "near k = (0.47, 0.01, 0)", "conduction_bottom_at": "zone-boundary point k = (0, 1, 0)", "least_direct_gap_eV": 2.1, "least_direct_gap_at": "zone-boundary point k = (0, 1, 0)", "band_gap_with_spin_orbit_eV": 1.93}, "structure": {"cell": {"a": 7.807, "b": 11.715, "c": 8.003}, "sites": [["Cs", "4a", 0, 0.0878, 0], ["Cs", "4a", 0, 0.3993, 0.2548], ["Se", "8b", 0.233, 0.3419, 0.8638], ["S", "4a", 0, 0.3055, 0.7079]], "relaxed_in": "r²SCAN+rVV10", "starting_structure": "a calculated one, made by putting other elements into a structure from the Materials Project or the Crystallography Open Database and relaxing it with the learned potential PET-OMat"}, "ground_state": {"method": "r²SCAN+rVV10", "program": "dft", "energy_above_hull_meV_per_atom": 32, "band_gap_eV": 1.21, "magnetic_order": "none"}, "notes_on_the_results": {"notes": ["Spin–orbit coupling doesn't change the gap in r²SCAN on this structure, and so is taken not to change HSE06's."]}, "run_times": {"this_property": ["HSE06 single point with band energies (10 atoms, 48 k-points, bands at 5 k-points): 66 s on 16 vCPUs (Intel Xeon).", "r²SCAN single point, 2 runs (10 atoms): 19 s (36 k-points) and 38 s (128 k-points) on 4 vCPUs (Intel Xeon).", "r²SCAN single point with band energies, 3 runs (10 atoms, 36 k-points): from 23 s (bands at 10 k-points) to 43 s (bands at 53 k-points) on 4 vCPUs (Intel Xeon), summing to 1.7 min.", "r²SCAN+SOC single point with band energies (10 atoms, 36 k-points, with a search for the band edges over many further k-points): 2.0 min on 16 vCPUs (Intel Xeon).", "Together these used 60 vCPU-minutes.", "Of these, the runs added for a study of the band edges with spin–orbit coupling (methods run: r²SCAN, r²SCAN+SOC) used 42 vCPU-minutes.", "A calculation may also rest on runs that weren't added for it."]}}